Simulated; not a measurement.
{"formula": "YTaS4", "space_group": "C2/c", "property": "relaxed structure and formation energy", "method": {"name": "r²SCAN+rVV10", "program": "dft", "known_error": "On layered crystals in our tests, it missed measured formation enthalpies by 0.08 eV per atom and volumes by 1.9% on average. Its competing phases and elements may have used one too. Put on one zero, their energies agreed within 0.13 meV per atom in nine of ten, but about one magnetic run in fifty ended in another state."}, "notes": ["The values with spin–orbit coupling rest on a further run, with no atom moved. All the others leave it out.", "The hull is built from a list of measured and predicted phases of these elements, in the same method. Most of those were relaxed by a learned potential and then loosely by DFT, which in a few left the potential's cell as it was.", "In our tests the cohesive energies of 22 transition metals missed by 0.4 eV per atom on average, and a compound carries its elements' errors in proportion.", "A label such as S1 counts that element's sites, in the structure's order.", "Our list of phases has no other structure of this formula, so none was compared.", "The gap in r²SCAN+rVV10 is typically 20 to 30% too narrow, by our tests."], "caution": "Some of these results are doubtful; see the notes after them.", "structure": {"cell": {"a": 7.605, "b": 14.973, "c": 6.235, "beta": 126.19}, "sites": [["Y", "4e", 0, 0.0881, 0.25], ["Ta", "4e", 0, 0.588, 0.25], ["S", "8f", 0.2315, 0.4546, 0.226], ["S", "8f", 0.211, 0.3093, 0.7364]], "relaxed_in": "r²SCAN+rVV10", "before_relaxation": {"source": "a calculated one from the Alexandria database", "space_group": "C2/c", "cell": {"a": 7.593, "b": 17.295, "c": 6.312, "beta": 126.49}, "sites": [["Y", "4e", 0, 0.0734, 0.25], ["Ta", "4e", 0, 0.5784, 0.25], ["S", "8f", 0.2242, 0.4601, 0.2251], ["S", "8f", 0.2363, 0.3336, 0.7802]]}}, "values": {"formation_energy_eV_per_atom": -1.543, "energy_above_hull_meV_per_atom": 92, "cohesive_energy_eV_per_atom": 5.71, "band_gap_eV": 1.79, "gap_is_direct": false, "least_direct_gap_eV": 1.82, "density_g_per_cm3": 4.61, "volume_Å3_per_atom": 23.87, "magnetic_order": "none", "formation_energy_with_spin_orbit_eV_per_atom": -1.54, "band_gap_with_spin_orbit_eV": 1.78, "least_direct_gap_with_spin_orbit_eV": 1.81, "dimensions_of_bonding": 2, "is_polar": false, "nearest_neighbours_Å": {"Ta–S": 2.26, "Y–S": 2.64}, "neighbours": {"Y": "6 S (2 at 2.64, 2 at 2.72 and 2 at 2.80 Å) [YS₆ octahedron, angles 76 to 109°]", "Ta": "6 S (2 at 2.26, 2 at 2.48 and 2 at 2.72 Å) [TaS₆ octahedron, uneven bonds, angles 77 to 102°]", "S1": "2 Ta at 2.48 and 2.72 Å and 2 Y at 2.72 and 2.80 Å", "S2": "1 Ta at 2.26 Å and 1 Y at 2.64 Å"}, "shortest_distances_of_other_pairs_Å": {"Y–Ta": 3.8}, "lowest_mixture_of_other_formulas": [{"formula": "Y2S3", "space_group": "Pnma", "share_of_atoms": 0.417, "formation_energy_eV_per_atom": -2.427, "structure_is_from": "the Materials Project"}, {"formula": "TaS3", "space_group": "P2_1/m", "share_of_atoms": 0.333, "formation_energy_eV_per_atom": -0.964, "structure_is_from": "the Materials Project"}, {"formula": "TaS2", "space_group": "P6_3/mmc", "share_of_atoms": 0.25, "formation_energy_eV_per_atom": -1.209, "structure_is_from": "the Materials Project"}], "energy_above_that_mixture_meV_per_atom": 92}, "notes_on_the_results": {"notes": ["DFT reaches this structure both by itself and after a learned potential has taken the relaxation's first steps. No distortion of lower symmetry was looked for, except any that an order of spins or orbitals brings, so the crystal may be unstable against one.", "The crystal's relaxation moved far from the starting structure.", "Through its 6 S, Y shares edges with 2 Y and 4 Ta, and corners with 2 Ta. Through its 6 S, Ta shares edges with 4 Y and 2 Ta, and corners with 2 Y.", "The strongest bonds, judged by their lengths, form layers, and the shortest contact between those is S–S at 3.46 Å.", "The formation energy is relative to hcp Y (ferromagnetic in r²SCAN+rVV10, unlike the real metal; the moments lower that metal by about 40 meV per Y atom), bcc Ta and orthorhombic S₈.", "The Y₂S₃ in the mixture lies 10 meV per atom below a measured form, which is in space group P2_1/m (COD 4030479).", "No moments survive from a start with parallel spins.", "The band gap is indirect, from a point near k = (0.11, 1, −0.43) to Γ. The least direct gap lies at Γ. Here k is in the reciprocal axes of the conventional cell."]}, "run_times": {"relaxation_and_ground_state": ["The learned potential PET-MAD, first guess at the structure, which DFT may not use (12 atoms): 12 s on 4 vCPUs (Intel Xeon).", "r²SCAN+rVV10 single point, 3 runs (12 atoms): from 8 s (24 k-points) to 16 s (32 k-points, spin-polarised) on 4 vCPUs (AMD EPYC), summing to 38 s.", "r²SCAN+rVV10 relaxation, 2 runs (12 atoms): 9 s (128 k-points, 2 steps) and 12 s (36 k-points, 9 steps) on 16 vCPUs (AMD EPYC).", "r²SCAN+rVV10 relaxation, 2 runs (12 atoms): 15 s (20 k-points, 7 steps) and 17 s (24 k-points, 8 steps) on 4 vCPUs (AMD EPYC).", "r²SCAN+rVV10 single point with band energies (12 atoms, 36 k-points, bands at 98 k-points): 10 s on 16 vCPUs (AMD EPYC).", "r²SCAN+rVV10 single point with band energies (12 atoms, 36 k-points, bands at 30 k-points): 14 s on 4 vCPUs (AMD EPYC).", "r²SCAN+rVV10+SOC single point with band energies (12 atoms, 24 k-points, bands at 12 k-points): 9 s on 16 vCPUs (AMD EPYC).", "Together these used 17 vCPU-minutes."]}}